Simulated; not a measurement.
{"formula": "Pt3In7", "space_group": "Im-3m", "property": "plasma frequency and Fermi velocity", "method": {"name": "r²SCAN", "program": "The DFT code and BoltzTraP2 26.3.1", "known_error": "In our tests on 28 metals, its plasma frequencies missed the measured ones by 13% in the median and were mostly too high, most of all in the magnets Fe and FeSn, at 1.7 and 2.6 times the measured."}, "notes": ["BoltzTraP2 interpolated the bands from 145 irreducible k-points. The sums over the Fermi surface are at 300 K, without spin–orbit coupling. The plasma frequency is Drude's, unscreened. All electrons are taken to have one mean free path λ, which isn't calculated. Correlations that make electrons heavier are left out."], "values": {"plasma_frequency_eV": 4.6, "rms_fermi_velocity_1e5_m_per_s": 9.17, "resistivity_times_mean_free_path_1e-16_ohm_m2": 21.9}, "structure": {"cell": {"a": 9.506}, "sites": [["Pt", "12e", 0.3455, 0, 0], ["In", "12d", 0.25, 0, 0.5], ["In", "16f", 0.1626, 0.1626, 0.1626]], "relaxed_in": "r²SCAN", "starting_structure": "a measured one from the Crystallography Open Database"}, "ground_state": {"method": "r²SCAN", "program": "dft", "energy_above_hull_meV_per_atom": 11, "magnetic_order": "none"}, "run_times": {"this_property": ["r²SCAN single point with band energies, 7 runs (20 atoms, 5×5×5 k-mesh): from 6 s (bands at 16 k-points) to 67 s (bands at 320 k-points) on 16 vCPUs (AMD EPYC), summing to 3.9 min.", "BoltzTraP2, band interpolation and Boltzmann transport, 4 runs (20 atoms, 6 bands): from 6 s (16 irreducible k-points) to 8 s (56 irreducible k-points) on 4 vCPUs (Intel Xeon), summing to 27 s.", "Together these used 63 vCPU-minutes."]}}